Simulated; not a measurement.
{"formula": "Na3Fe(CO3)(PO4)", "space_group": "P2_1/m", "property": "Bader charges", "method": {"name": "r²SCAN+U (U = 2.5 eV on Fe), with Bader's analysis of the density", "program": "our DFT code", "known_error": "In our tests on over 100 crystals, our DFT code's and VASP's mean charges of an element differed by 0.01 e in the median, and by about 0.3 e at most, in perchlorates, where our DFT code's match a calculation with all the electrons."}, "notes": ["Sites are numbered by element in the order of the structure's list, and are given only where an element's atoms differ by 0.05 e or more.", "A Bader charge is not an oxidation state: in a salt it's usually smaller, and in an alloy it also counts how the atoms share the space.", "Our own script averages the atoms' charges, and gives any maximum of the density on a bond between two like atoms of a non-metal or metalloid to those atoms.", "The remaining notes are on the crystal's structure and ground state.", "In our tests on oxides, the gap in r²SCAN with a U missed measured ones by 0.5 eV on average, and was about as often too wide as too narrow.", "r²SCAN+U can choose the wrong magnetic order, or give one to a crystal that really has none."], "structure": {"cell": {"a": 5.137, "b": 6.559, "c": 8.983, "beta": 89.43}, "sites": [["Na", "2e", 0.2337, 0.25, 0.4179], ["Na", "4f", 0.2499, 0.5007, 0.7626], ["Fe", "2e", 0.7803, 0.25, 0.853], ["C", "2e", 0.7266, 0.25, 0.5585], ["P", "2e", 0.3001, 0.25, 0.0874], ["O", "2e", 0.1659, 0.25, 0.9361], ["O", "2e", 0.5172, 0.25, 0.6388], ["O", "2e", 0.5987, 0.25, 0.0644], ["O", "2e", 0.7144, 0.25, 0.4159], ["O", "2e", 0.9499, 0.25, 0.6234], ["O", "4f", 0.222, 0.0621, 0.1825]], "relaxed_in": "r²SCAN+U (U = 2.5 eV on Fe)", "starting_structure": "a measured one from the Crystallography Open Database"}, "values": {"mean_charges_e": {"Na": 0.89, "Fe": 1.51, "C": 2.33, "P": 3.87, "O": -1.48}, "charges_of_unlike_sites_e": {"O1": -1.59, "O2": -1.35, "O3": -1.58, "O4": -1.37, "O5": -1.34, "O6": -1.58}, "mean_basin_volumes_Å3": {"Na": 8.4, "Fe": 10.1, "C": 3.5, "P": 2.8, "O": 15.7}}, "ground_state": {"method": "r²SCAN+U", "program": "our DFT code", "energy_above_hull_meV_per_atom": 0, "magnetic_order": "antiferromagnetic"}, "run_times": {"this_property": ["Our DFT code, r²SCAN+U single point with Bader charges (52 atoms, 72 k-points, spin-polarised): 99 s on 16 vCPUs (AMD EPYC)."]}}